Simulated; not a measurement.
{"formula": "Zr4Nb2Au3C3", "space_group": "C2/c", "property": "orbital make-up of the electronic states", "method": {"name": "r²SCAN, with Löwdin's projections of the states", "program": "our DFT code", "known_error": "In our tests on 61 crystals, our DFT code and VASP agreed within 0.05 eV on a centre and 1 point on a share nine times in ten, but another choice of orbitals often changes a share by 10 to 60% of itself, and typically moves a centre by 0.1 eV, or by 0.3 for an early metal's d and 0.7 for a metal's p."}, "notes": ["Our DFT code projects the states on free atoms' orbitals, made orthogonal by Löwdin's method, and our own script averages over energy, so counts and shares are approximate.", "A shell's centre is the mean energy of the middle 80% of its filled states, over all its element's atoms, and its marks are the means around their 10% and 90% points. Its count includes its share of the bonds, so a formally empty shell has one too.", "Energies are from the Fermi level, and states are counted down to −12 eV, or −17 for Zr 4d, Nb 4d and C 2p. A shell may have gaps between its marks, so its centre is a mean and needn't be a level. Weight in a distant band can pull a mark far out, and the centre too.", "Densities of states are of both spins, and are converged to about 5%, except beside narrow peaks and in dips. Those at the Fermi level are averaged over about 0.1 eV, so beside a steep edge they take in its tail.", "The rest of the states lies in shells that aren't named, such as most elements' outer s, or in no orbital, as between the atoms. Most metals' empty p shells aren't projected on, so their neighbours' counts and shares take in part of that weight.", "These states are calculated without spin–orbit coupling, which would split Au 5d."], "structure": {"cell": {"a": 9.858, "b": 5.694, "c": 14.317, "beta": 103.31}, "sites": [["Zr", "8f", 0.1155, 0.0783, 0.0962], ["Zr", "8f", 0.2154, 0.0862, 0.4038], ["Nb", "8f", 0.06, 0.4138, 0.9224], ["Au", "4e", 0, 0.8793, 0.25], ["Au", "8f", 0.1479, 0.4348, 0.2488], ["C", "4c", 0.25, 0.25, 0], ["C", "8f", 0.0819, 0.2544, 0.5]], "relaxed_in": "r²SCAN", "starting_structure": "a calculated one from the Open Quantum Materials Database"}, "values": {"filled_shells": {"Zr 4d": {"electrons_per_atom": 2.9, "centre_eV": -2.71, "lower_mark_eV": null, "upper_mark_eV": -0.4}, "Nb 4d": {"electrons_per_atom": 4.1, "centre_eV": -2.84, "lower_mark_eV": null, "upper_mark_eV": -0.4}, "Au 5d": {"electrons_per_atom": 9.6, "centre_eV": -4.77, "lower_mark_eV": -5.8, "upper_mark_eV": -3.3}, "C 2p": {"electrons_per_atom": 3.2, "centre_eV": -3.6, "lower_mark_eV": -5.1, "upper_mark_eV": -2.5}}, "states_at_the_fermi_level_per_eV_per_atom": 0.57, "mean_states_per_eV_per_atom_in_ranges_from_the_fermi_level": {"−1.5 to 0 eV": 0.6, "−0.3 to 0 eV": 0.68, "0 to 0.3 eV": 0.45, "0 to 1.5 eV": 0.45}, "shares_at_the_fermi_level_percent": {"Zr 4d": 42, "Nb 4d": 22, "C 2p": 7, "Au 5d": 4, "the rest": 24}, "states_at_the_fermi_level_per_eV_per_atom_of_its_element": {"Zr 4d": 0.72, "Nb 4d": 0.76, "Au 5d": 0.093, "C 2p": 0.15}}, "ground_state": {"method": "r²SCAN", "program": "our DFT code", "energy_above_hull_meV_per_atom": 62, "magnetic_order": "none"}, "notes_on_the_results": {"notes": ["Part of Zr 4d lies far down, among the s bands, which pull its lower mark down to −7.1 eV, so that isn't given as a value.", "Part of Nb 4d lies far down, among the s bands, which pull its lower mark down to −7.3 eV, so that isn't given as a value.", "Within 1.5 eV of the Fermi level the density of states, per eV and atom and averaged over about 0.1 eV, is highest (0.83) at −0.30 eV. It stays above half of that from −1.63 to +0.18 eV, which reaches beyond those 1.5 eV. Within 1.5 eV of the Fermi level it is lowest (0.28) at the upper end of that range."]}, "run_times": {"this_property": ["Our DFT code, r²SCAN single point with density of states (24 atoms, 8×8×8 k-mesh, 14×14×14 k-mesh for the density of states): 13 min on 16 vCPUs (Intel Xeon)."]}}